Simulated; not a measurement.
{"formula": "NbV2Ir", "space_group": "Ama2", "property": "optical response and colour of a metal", "method": {"name": "r²SCAN", "program": "dft", "known_error": "In our tests on 21 metals, its reflectance near 633 nm missed the measured one by 4 percentage points in the median, but by 19 to 28 in copper, TiN and AuAl₂, and in an earlier test by 38 in VN."}, "notes": ["The spectrum is that of independent particles, without local fields or spin–orbit coupling. The free electrons' damping isn't calculated, but taken as 0.1 eV. The transitions between bands are smeared by 0.1 eV, and their lifetimes, which would smooth peaks and dips, are left out.", "A reflectance is a flat surface's at normal incidence, and the colour is that of its mirror reflection in daylight. They and ε are means over polarisations. The film is free-standing and has that mean ε, and the sunlight is AM1.5G. The sphere is far smaller than the wavelength, and a value for a range is a mean over photon energy.", "The lowest plasmon is taken as the first energy at which ε₁ rises through zero with an ε₂ under 2, or under 5 if that zero is sharp. The strongest peak of energy loss can lie far higher. Over 8 eV ε₁ often grazes zero, so the plasmon can be many eV wide, and another zero could have counted. Its energy hasn't been tested against measurement."], "values": {"unscreened_plasma_energy_of_free_electrons_eV": 3.91, "least_unscreened_plasma_energy_over_polarisations_eV": 3.85, "polarisation_of_plasmon_and_onset": "none, as they are those of the mean ε", "lowest_plasmon_eV": 10.46, "interband_onset_eV": null, "reflectance_percent": {"450 nm": 63, "550 nm": 67, "633 nm": 66, "650 nm": 67}, "permittivity_at_633_nm": {"ε1": -5.4, "ε2": 40}, "interband_ε2": {"0.5 eV": 78, "0.75 eV": 87, "1 eV": 59, "1.25 eV": 45, "1.5 eV": 49, "2 eV": 39, "3 eV": 17, "5 eV": 13}, "plasmonic_quality_−ε1/ε2_at_633_nm": 0.13, "colour_CIELAB": {"L*": 85, "a*": -1, "b*": 3, "C*": 3}, "sunlight_absorbed_by_an_opaque_piece_percent": 34, "daylight_through_a_10_nm_film_percent": 11, "width_of_hyperbolic_range_eV": 0.0, "absorption_of_a_small_sphere_in_water_um2_per_um3": {"400 to 700 nm": 10, "700 to 1350 nm": 2.8}, "mean_interband_ε2_from_800_to_2500_nm": 63}, "structure": {"cell": {"a": 4.892, "b": 6.943, "c": 6.935}, "sites": [["Nb", "4b", 0.25, 0.1283, 0], ["V", "4a", 0, 0, 0.3775], ["V", "4b", 0.25, 0.3774, 0.2477], ["Ir", "4b", 0.25, 0.2449, 0.624]], "relaxed_in": "r²SCAN", "starting_structure": "a calculated one from the Open Quantum Materials Database"}, "ground_state": {"method": "r²SCAN", "program": "dft", "energy_above_hull_meV_per_atom": 55, "magnetic_order": "none"}, "notes_on_the_results": {"notes": ["The free electrons' plasma energy is 3.91 eV (3.8 along a, 3.9 along b and 3.9 along c). The mean ε₁ first rises through zero at 0.47 eV, but with an ε₂ of 92 that is too damped to count as a plasmon. The lowest zero that is sharp, or has little loss, is the plasmon at 10.46 eV.", "The mean ε₂ of the transitions between bands is already over 1 at 0.3 eV, the lowest energy that is looked at, so no onset is given. A clear window, in which it stays under 1 just above the plasmon, is looked for only where the plasmon lies under 5 eV.", "The absorption of a small sphere of it in water has no strong, clear peak between 0.5 and 5 eV, but rises to 39 μm² per μm³ by 5 eV. The sphere's plasmon needs ε₁ near −3.5 and a small ε₂.", "From 1.07 eV to 1.18 eV, ε₁ is negative for one polarisation and positive for another, and that is the widest of several such stretches. But to count as hyperbolic it has to be larger in size than ε₂ in both, and no such range is 0.05 eV wide. Within that stretch it comes nearest at 1.12 eV, where ε is −0.24 + 49i along a, 2.0 + 52i along b and −1.8 + 53i along c."]}, "run_times": {"this_property": ["r²SCAN single point with independent-particle optics (8 atoms, 500 k-points, 135 bands, k·p interpolation between the k-points): 2.7 min on 4 vCPUs (AMD EPYC)."]}}